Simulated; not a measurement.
{"material": "amorphous SiO₂/largely crystalline HfO₂ with an oxide layer of 75% Sc and 25% Mg", "family": "dipole layers between amorphous silica and largely crystalline hafnia", "design": {"dopant": "Mg", "codopant": "Sc", "share": 75}, "added_cations_1e14_per_cm2": {"Mg": 1.81, "Sc": 5.44}, "method": "Learned potentials made this structure. NEP89 quenched the two films, and PET-MAD relaxed them, and then, with every mass set to 25 u, melted the middle of the stack at 5000 K, held it at 3200 K for 4.5 ps, cooled it to 1400 K in 9 ps and then to 100 K, and relaxed it. r²SCAN at 500 eV (PAW, Γ point, dipole correction) then relaxed it for up to 12 steps, towards 0.12 eV/Å. Atoms tagged 0 stayed where the potentials put them, and those tagged 2 moved as one body. The undoped stacks' and crystalline oxides' values were calculated beforehand in the DFT code, with the same PAW files. A threshold shift is the vacuum step of a blank, which is the same stack with a layer of HfO₂, less this stack's.", "check_against_measurements": "This method missed its check: for six elements, differences between mean shifts were 0.32 V off, where 0.25 was allowed and predicting no change gives 0.44. That supports a large change's direction, and not its size. The other quantities are unchecked. Measured with Sc alone, in other stacks: −0.05 V for a whole film of its oxide, with fixed charge taken out (Adachi et al., ECS Transactions 11(4), 157, 2007).", "limits": "There is no silicon channel, gate metal or fixed charge, and the layer was put at the interface by hand. The potentials have no explicit long-range electrostatics. PET-MAD's energies favour large dipoles more than r²SCAN's do, so it probably exaggerates differences between layers. The slab's free faces can set its gap. The melt's height is fixed by an assumed volume for each oxide, which the added thickness mostly repeats.", "note": "This is one small glass. Its step scatters from glass to glass by 0.6 to 1.2 V, depending on the layer, so only the mean of many is a prediction. A state's shares are as the DFT code divides it among the atoms, and another division would give other shares.", "zero_of_the_shifts": "The blank only adds HfO₂ to HfO₂, which should shift nothing, yet its vacuum step lies 0.26 ± 0.05 V from that of the stack with no layer, for an unknown cause. So the zero of these shifts is unsure by about that much, and those from the blank were mostly more negative than the measured ones. This layer's mean shift is negative from the blank and positive from the stack with no layer, so the calculation doesn't show which way it moves a threshold.", "threshold_shift_of_all_cells_V": {"mean": -0.183, "standard_error": 0.07, "cells": 128, "mean_from_the_stack_with_no_layer": 0.082}, "r2SCAN": {"vacuum_step_hafnia_less_silica_eV": -1.197, "slab_gap_eV": 4.229, "highest_filled_state_shares": {"O": 0.93, "Si": 0.01, "Hf": 0.04, "Mg": 0.01, "Sc": 0.02}, "lowest_empty_state_shares": {"O": 0.33, "Si": 0.03, "Hf": 0.26, "Mg": 0.0, "Sc": 0.38}, "threshold_shift_V": -0.192, "largest_force_left_eV_per_angstrom": 0.064, "dopants": {"Mg": {"effective_coordination_number": 4.8, "oxygen_bond_angstrom": 2.07, "share_of_its_oxygens_on_Si": 0.44, "share_of_its_oxygens_on_Hf": 0.67}, "Sc": {"effective_coordination_number": 4.87, "oxygen_bond_angstrom": 2.077, "share_of_its_oxygens_on_Si": 0.61, "share_of_its_oxygens_on_Hf": 0.43}}, "Si_O_Si_bridges": 40, "oxygens_on_one_Si": 16, "O_O_bonds": 0}, "structure_from_the_learned_potentials": {"cell_angstrom": [10.5, 10.5, 28.0], "elements": "O O O Si O O Si Si O O O O O O Si O O Si Si O O O Si O O Si Si Si Si O O O Si Si O O O O O O O O O Si O Si O O O O O O Si Si Si O Si O Si O Si O O Si O Si Si O O O O O O O Hf O O O Hf O O O Hf O O O O Hf Hf Hf O Hf Hf Hf O Hf Hf O Hf O Hf Hf O O O Hf Hf O O O O O Hf O O O Hf O O O Hf Hf O Hf O Hf Hf O O O O O O O O O Hf O O O O O O O Mg Sc Sc O O O Mg O O Sc Sc O O Sc O O O Sc O", "tags": "0010101110110011100001100000111101010111100011001100110001111111000011002121222112111212221121211121112122122111121222122221211111122211222212121111111111111111111", "positions_angstrom": [[1.993, 1.491, 8.642], [4.124, 2.274, 7.245], [0.022, 9.278, 12.138], [9.264, 4.665, 5.72], [2.341, 9.005, 17.305], [5.684, 2.677, 5.213], [6.322, 10.261, 8.74], [3.705, 4.507, 10.621], [7.331, 0.921, 9.515], [8.797, 4.752, 7.275], [1.205, 5.956, 15.213], [0.91, 5.813, 9.638], [2.145, 7.383, 7.705], [10.11, 0.345, 8.397], [5.958, 5.142, 10.407], [8.902, 9.412, 10.087], [3.547, 3.371, 9.518], [0.971, 0.713, 7.634], [4.201, 2.12, 5.639], [4.209, 0.537, 5.277], [8.827, 8.846, 5.73], [5.096, 4.051, 11.434], [8.961, 0.422, 9.564], [0.707, 1.694, 6.351], [6.186, 9.282, 5.709], [2.077, 8.446, 6.472], [9.853, 7.606, 6.04], [4.667, 9.713, 6.098], [6.244, 9.448, 11.722], [6.882, 6.2, 17.32], [6.856, 5.788, 11.542], [6.686, 4.624, 9.055], [0.854, 7.152, 8.669], [9.259, 2.941, 10.914], [7.365, 2.613, 7.344], [4.509, 5.8, 9.962], [4.688, 10.034, 7.686], [5.017, 8.691, 12.526], [9.479, 7.021, 11.085], [0.796, 8.363, 9.755], [4.089, 6.312, 13.618], [10.065, 7.369, 7.666], [2.804, 2.816, 5.066], [7.881, 3.848, 8.262], [5.898, 9.414, 10.075], [7.202, 1.732, 12.899], [1.689, 9.894, 7.077], [1.978, 3.761, 7.343], [10.3, 4.074, 11.449], [7.559, 8.707, 12.217], [3.549, 8.567, 5.797], [7.71, 10.076, 7.733], [4.998, 7.667, 13.82], [0.854, 5.327, 11.224], [2.926, 2.761, 8.212], [8.186, 3.61, 5.047], [1.425, 3.113, 5.958], [1.602, 8.282, 14.204], [1.924, 2.107, 14.408], [1.203, 1.534, 13.092], [0.661, 6.977, 14.011], [8.008, 2.825, 11.954], [6.392, 0.519, 12.194], [10.054, 8.508, 10.806], [9.304, 6.249, 5.304], [7.235, 2.443, 5.722], [7.643, 9.903, 6.123], [7.726, 0.898, 5.431], [8.875, 3.363, 9.416], [2.357, 4.676, 11.415], [0.268, 4.088, 5.387], [0.856, 7.983, 5.488], [8.298, 4.843, 22.9], [9.691, 1.321, 19.21], [1.754, 3.09, 22.524], [0.648, 2.61, 15.385], [8.296, 1.343, 22.896], [0.283, 10.091, 21.139], [9.669, 8.34, 21.426], [4.128, 1.421, 19.314], [9.56, 7.246, 14.178], [0.281, 3.092, 21.137], [5.727, 8.307, 17.057], [9.503, 6.945, 17.158], [6.591, 3.508, 18.104], [3.006, 10.098, 20.941], [4.425, 8.548, 15.111], [1.755, 10.091, 22.526], [1.755, 6.589, 22.52], [7.006, 6.59, 22.528], [0.759, 3.42, 18.049], [2.701, 3.062, 18.558], [4.421, 8.343, 21.423], [3.179, 10.105, 18.774], [3.049, 8.343, 22.892], [8.424, 10.028, 18.839], [8.372, 6.804, 18.735], [7.026, 8.512, 18.639], [7.002, 3.09, 22.525], [2.678, 4.875, 17.134], [8.448, 2.978, 18.738], [0.513, 5.317, 17.16], [0.606, 1.342, 22.952], [9.127, 10.387, 17.029], [3.049, 4.84, 22.891], [9.669, 1.341, 21.425], [0.121, 1.312, 17.024], [5.858, 8.344, 22.953], [5.531, 3.09, 21.135], [3.055, 1.006, 15.002], [7.184, 1.172, 18.959], [4.101, 4.805, 19.223], [5.642, 1.533, 17.794], [3.008, 6.592, 20.937], [6.192, 1.227, 15.959], [5.533, 6.592, 21.138], [4.416, 1.34, 21.425], [0.608, 4.844, 22.95], [2.953, 3.369, 14.256], [8.257, 10.091, 20.942], [7.004, 10.091, 22.525], [9.667, 4.841, 21.425], [8.299, 8.341, 22.898], [5.256, 4.819, 17.326], [0.608, 8.338, 22.951], [3.071, 6.575, 18.761], [2.496, 9.534, 15.433], [8.413, 1.123, 13.922], [8.894, 2.434, 16.814], [1.907, 1.135, 18.094], [7.205, 8.648, 15.867], [8.256, 6.591, 20.942], [0.283, 6.59, 21.131], [5.857, 4.841, 22.95], [4.833, 10.103, 17.587], [4.186, 2.858, 17.166], [4.42, 4.841, 21.421], [5.855, 1.34, 22.951], [3.002, 3.086, 20.938], [3.048, 1.342, 22.901], [4.011, 8.301, 19.342], [8.253, 3.094, 20.941], [9.51, 8.395, 19.382], [5.535, 10.092, 21.132], [7.72, 0.043, 15.592], [9.038, 3.382, 14.973], [8.202, 6.534, 15.588], [4.408, 6.728, 17.184], [0.905, 6.231, 12.587], [6.16, 2.688, 13.672], [4.728, 2.326, 15.025], [9.145, 4.88, 19.155], [9.349, 4.822, 16.116], [3.135, 5.187, 15.005], [6.056, 4.813, 13.447], [7.958, 4.895, 14.046], [6.454, 6.912, 14.067], [8.195, 6.919, 12.563], [0.652, 0.022, 15.413], [9.678, 1.37, 10.741], [5.146, 4.519, 15.369], [10.382, 0.152, 13.432], [1.178, 6.488, 18.611]]}, "structure_after_r2SCAN": {"cell_angstrom": [10.5, 10.5, 28.0], "elements": "O O O Si O O Si Si O O O O O O Si O O Si Si O O O Si O O Si Si Si Si O O O Si Si O O O O O O O O O Si O Si O O O O O O Si Si Si O Si O Si O Si O O Si O Si Si O O O O O O O Hf O O O Hf O O O Hf O O O O Hf Hf Hf O Hf Hf Hf O Hf Hf O Hf O Hf Hf O O O Hf Hf O O O O O Hf O O O Hf O O O Hf Hf O Hf O Hf Hf O O O O O O O O O Hf O O O O O O O Mg Sc Sc O O O Mg O O Sc Sc O O Sc O O O Sc O", "tags": "0010101110110011100001100000111101010111100011001100110001111111000011002121222112111212221121211121112122122111121222122221211111122211222212121111111111111111111", "positions_angstrom": [[1.993, 1.491, 8.642], [4.124, 2.274, 7.245], [-0.003, 9.309, 12.066], [9.264, 4.665, 5.72], [2.171, 9.136, 17.037], [5.684, 2.677, 5.213], [6.294, 10.284, 8.7], [3.678, 4.539, 10.545], [7.298, 0.956, 9.47], [8.797, 4.752, 7.275], [0.992, 5.958, 15.053], [0.859, 5.798, 9.596], [2.145, 7.383, 7.705], [10.11, 0.345, 8.397], [5.893, 5.264, 10.292], [8.865, 9.424, 10.018], [3.547, 3.325, 9.533], [0.971, 0.713, 7.634], [4.201, 2.12, 5.639], [4.209, 0.537, 5.277], [8.827, 8.846, 5.73], [5.084, 4.175, 11.358], [8.912, 0.434, 9.518], [0.707, 1.694, 6.351], [6.186, 9.282, 5.709], [2.077, 8.446, 6.472], [9.853, 7.606, 6.04], [4.667, 9.713, 6.098], [6.155, 9.585, 11.662], [6.702, 6.346, 17.137], [6.678, 6.068, 11.388], [6.713, 4.653, 9.042], [0.854, 7.152, 8.669], [9.219, 2.949, 10.862], [7.365, 2.613, 7.344], [4.422, 5.8, 9.772], [4.688, 10.034, 7.686], [4.91, 8.806, 12.391], [9.353, 7.094, 10.992], [0.796, 8.363, 9.741], [3.969, 6.427, 13.443], [10.065, 7.369, 7.666], [2.804, 2.816, 5.066], [7.881, 3.848, 8.262], [5.868, 9.454, 10.023], [7.046, 1.883, 12.741], [1.689, 9.894, 7.077], [1.978, 3.761, 7.343], [10.278, 4.054, 11.397], [7.495, 8.953, 12.24], [3.549, 8.567, 5.797], [7.71, 10.076, 7.733], [4.856, 7.787, 13.67], [0.832, 5.299, 11.166], [2.926, 2.761, 8.212], [8.186, 3.61, 5.047], [1.425, 3.113, 5.958], [1.56, 8.242, 14.074], [1.791, 2.263, 14.144], [1.114, 1.724, 12.793], [0.524, 7.026, 13.872], [7.883, 2.947, 11.784], [6.196, 0.684, 12.068], [10.019, 8.538, 10.742], [9.304, 6.249, 5.304], [7.235, 2.443, 5.722], [7.643, 9.903, 6.123], [7.726, 0.898, 5.431], [8.927, 3.298, 9.334], [2.344, 4.701, 11.361], [0.268, 4.088, 5.387], [0.856, 7.983, 5.488], [8.147, 4.951, 22.626], [9.562, 1.401, 18.947], [1.603, 3.198, 22.25], [0.48, 2.723, 15.102], [8.145, 1.452, 22.622], [0.132, 10.199, 20.864], [9.518, 8.448, 21.151], [3.968, 1.534, 19.05], [9.444, 7.348, 14.028], [0.13, 3.2, 20.863], [5.545, 8.398, 16.859], [9.338, 7.059, 16.93], [6.499, 3.61, 17.844], [2.855, 10.206, 20.667], [4.28, 8.686, 14.934], [1.604, 10.199, 22.252], [1.604, 6.698, 22.246], [6.855, 6.698, 22.254], [0.551, 3.472, 17.824], [2.532, 3.157, 18.292], [4.27, 8.451, 21.148], [3.032, 10.217, 18.501], [2.898, 8.451, 22.618], [8.288, 10.132, 18.565], [8.216, 6.933, 18.507], [6.876, 8.634, 18.426], [6.851, 3.198, 22.25], [2.456, 4.934, 16.96], [8.364, 3.076, 18.441], [0.289, 5.386, 16.992], [0.455, 1.45, 22.678], [9.023, 10.441, 16.758], [2.898, 4.948, 22.616], [9.518, 1.449, 21.151], [-0.016, 1.373, 16.708], [5.707, 8.453, 22.678], [5.38, 3.198, 20.86], [2.896, 1.147, 14.747], [7.068, 1.282, 18.68], [3.98, 4.923, 18.965], [5.509, 1.644, 17.548], [2.856, 6.7, 20.662], [6.04, 1.319, 15.721], [5.382, 6.701, 20.864], [4.265, 1.448, 21.15], [0.457, 4.952, 22.676], [2.808, 3.539, 14.078], [8.106, 10.199, 20.667], [6.853, 10.199, 22.25], [9.516, 4.949, 21.151], [8.148, 8.449, 22.624], [5.149, 4.92, 17.131], [0.457, 8.446, 22.677], [2.9, 6.672, 18.487], [2.333, 9.655, 15.172], [8.278, 1.287, 13.724], [8.751, 2.466, 16.526], [1.788, 1.246, 17.76], [7.031, 8.768, 15.702], [8.104, 6.699, 20.668], [0.132, 6.698, 20.856], [5.706, 4.949, 22.675], [4.69, 10.219, 17.356], [4.061, 2.982, 16.926], [4.269, 4.949, 21.146], [5.704, 1.448, 22.677], [2.851, 3.195, 20.663], [2.897, 1.451, 22.626], [3.876, 8.395, 19.046], [8.102, 3.203, 20.666], [9.378, 8.509, 19.116], [5.384, 10.2, 20.858], [7.58, 0.131, 15.346], [8.878, 3.505, 14.745], [8.038, 6.646, 15.402], [4.202, 6.789, 16.874], [0.799, 6.261, 12.464], [6.056, 2.865, 13.534], [4.566, 2.472, 14.827], [9.044, 5.0, 18.889], [9.085, 4.886, 15.993], [2.987, 5.344, 14.872], [5.91, 4.982, 13.311], [7.849, 5.067, 13.817], [6.31, 7.043, 13.944], [8.061, 7.08, 12.446], [0.494, 0.129, 15.039], [9.586, 1.346, 10.789], [5.006, 4.644, 15.182], [10.214, 0.394, 13.074], [1.01, 6.605, 18.373]]}, "run_times": ["melt and quench of 2 cells with the learned potential PET-MAD, 64 runs (163 atoms): 2,967 to 6,470 s each on 4 vCPUs (AMD EPYC, Intel Xeon).", "r²SCAN relaxation, 128 runs (163 atoms): 99 to 826 s each on 16 vCPUs (AMD EPYC, Intel Xeon).", "HSE06 single point, 4 runs (163 atoms): 669 to 952 s each on 16 vCPUs (Intel Xeon)."]}